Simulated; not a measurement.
{"formula": "NbSiAs", "space_group": "P4/nmm", "property": "surface energy and work function", "of": {"face": "(0 0 1)", "termination": "As, with Nb at 1.05 Å beneath it as cut"}, "method": {"name": "r²SCAN on a slab", "program": "dft", "known_error": "In our r²SCAN tests, work functions were 0.2 eV too low on average and up to 0.7 (37 faces of 16 crystals), and five elements' mean surface energies within 21% of measurement; compounds' are untested."}, "notes": ["The surface stress is rough: in our test on one face of a metal, it went from 0.8 to 1.9 N/m with the mesh and the thickness.", "The cut breaks 16.3 Nb–As (2.85 Å) bonds per nm², besides 32.6 As–As (3.06 Å) contacts, for the two new faces together.", "The slab is bare and stoichiometric. A learned potential (PET-OMat) chose its cut and starting positions, from which r²SCAN relaxed it. A reconstruction may have been missed, and no other thickness was tried."], "values": {"surface_energy_J_per_m2": 0.93, "work_function_eV": 5.16, "tensile_surface_stress_averaged_over_directions_N_per_m": 1.9, "outer_atoms_move_out_from_slab_middle_A": {"As": 0.0}}, "structure": {"origin_choice": 2, "cell": {"a": 3.503, "c": 7.922}, "sites": [["Nb", "2c", 0.25, 0.25, 0.2542], ["Si", "2a", 0.75, 0.25, 0], ["As", "2c", 0.25, 0.25, 0.6134]], "relaxed_in": "r²SCAN", "starting_structure": "a measured one from the Crystallography Open Database", "slab": {"atoms": 12, "thickness_A": 15.8, "surface_cell": {"a": 3.5, "b": 3.5, "gamma": 90.0}}}, "ground_state": {"method": "r²SCAN", "program": "dft", "energy_above_hull_meV_per_atom": 0, "magnetic_order": "none"}, "run_times": {"this_property": ["The learned potential PET-OMat, first guess at the structure, which DFT may not use (6 atoms): 7 s on 4 vCPUs (Intel Xeon).", "The learned potential PET-OMat, screening and relaxations of candidate slabs, 3 runs (at most 112 atoms): from 32 s (1 face) to 2.4 min (12 faces) on 16 vCPUs, summing to 3.6 min.", "r²SCAN relaxation in a fixed cell (12 atoms, 121 k-points, cell with vacuum, 3 steps): 10 s on 4 vCPUs (AMD EPYC 9R45).", "r²SCAN relaxation in a fixed cell, 3 runs (cell with vacuum): from 27 s (24 atoms, 55 k-points, 6 steps) to 87 s (48 atoms, 33 k-points, 6 steps) on 16 vCPUs (AMD EPYC), summing to 2.4 min.", "r²SCAN single point, 4 runs: from 16 s (12 atoms, 256 k-points, cell with vacuum) to 56 s (6 atoms, 2,352 k-points) on 4 vCPUs, summing to 1.8 min.", "r²SCAN single point, 4 runs: from 20 s (12 atoms, 1,216 k-points) to 2.0 min (48 atoms, 64 k-points, cell with vacuum) on 16 vCPUs (AMD EPYC), summing to 3.6 min.", "Together these used 2.7 vCPU-hours.", "These runs were for 4 cuts of its faces together."]}}